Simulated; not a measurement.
{"formula": "Zn4Si2O7(OH)2·H2O", "space_group": "Imm2", "property": "the elastic constants, and the bulk, shear and Young's moduli", "method": {"name": "small strains, starting from the crystal as relaxed in r²SCAN", "program": "VASP 6.6.1", "run_in": "r²SCAN", "as_run": ["VASP strained the relaxed crystal, in r²SCAN."], "in_general": "The cell is strained slightly along each independent direction, its atoms are relaxed, and the elastic constants are read from the stresses, in the ground state's own method and magnetic order. The moduli are Hill's means for a dense polycrystal at 0 K. They say how a perfect crystal gives at first, and nothing of when it yields or breaks. Our DFT code, VASP or ABINIT gives the forces and stresses, and our own scripts fit the constants to them. Outside our DFT code they also relax the atoms, and they correct VASP's stress for its cutoff."}, "notes": ["VASP strained the relaxed crystal, in r²SCAN."], "caution": "Some of these results are doubtful; see the notes after them.", "values": {"bulk_modulus_in_GPa": null, "shear_modulus_in_GPa": null, "Young's_modulus_in_GPa": null}, "structure": {"cell": {"a": 8.421, "b": 10.734, "c": 5.088}, "sites": [["Zn", "8e", 0.2034, 0.162, 0], ["H", "4c", 0.3783, 0, 0.1743], ["H", "4c", 0.4111, 0, 0.6483], ["Si", "4d", 0, 0.1462, 0.5069], ["O", "2a", 0, 0, 0.5943], ["O", "2b", 0, 0.5, 0.027], ["O", "4c", 0.3052, 0, 0.0276], ["O", "4d", 0, 0.1646, 0.1909], ["O", "8e", 0.1601, 0.2058, 0.6339]], "relaxed_in": "r²SCAN", "starting_structure": "a measured one from the Crystallography Open Database"}, "notes_on_the_results": {"notes": ["Stiffness: a strain of about 1% moves atoms by up to 0.19 Å, too far for the stresses to be taken as linear in it, so there are no reliable elastic constants. The crystal is very soft along that motion, or unstable. Atoms of the site H1 move furthest, one of them roughly along [10−2], under the strain ε₂ = −1%, ε₅ = +1.5% (x along a and y in the plane of a and b).", "A linear fit to the stresses all the same gives, in GPa, C₁₁ = 117, C₁₂ = 85.6, C₁₃ = 57.6, C₂₂ = 148, C₂₃ = 57.6, C₃₃ = 121, C₄₄ = 17.1, C₅₅ = 27.6, C₆₆ = 21.5 (atoms relaxed under strains of about 1%, x along a and y in the plane of a and b). Hill's mean of those gives a bulk modulus of 86.4 GPa and a shear modulus of 24.6 GPa. These numbers may be far off, and don't count as results."]}, "run_times": {"this_calculation": ["The learned potential PET-OMat, finite-difference Hessian to precondition DFT's relaxation, 6 runs (20 atoms): 13 to 20 s each on 4 vCPUs, summing to 90 s.", "VASP, r²SCAN relaxation in a fixed cell for the elastic constants, 6 runs (20 atoms, 96 k-points): from 11 min (4 steps) to 42 min (14 steps) on 16 vCPUs (AMD EPYC), summing to 2.5 h.", "Together these used 40 vCPU-hours."]}}